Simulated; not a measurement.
{"formula": "Ca2MgSbN", "space_group": "P4/mmm", "property": "optical response and colour of a metal", "method": {"name": "r²SCAN", "program": "dft", "known_error": "In our tests on 21 metals, its reflectance near 633 nm missed the measured one by 4 percentage points in the median, but by 19 to 28 in copper, TiN and AuAl₂, and in an earlier test by 38 in VN."}, "notes": ["The spectrum is that of independent particles, without local fields or spin–orbit coupling. The free electrons' damping isn't calculated, but taken as 0.1 eV. The transitions between bands are smeared by 0.1 eV, and their lifetimes, which would smooth peaks and dips, are left out.", "A reflectance is a flat surface's at normal incidence, and the colour is that of its mirror reflection in daylight. They and ε are means over polarisations. The film is free-standing and has that mean ε, and the sunlight is AM1.5G. The sphere is far smaller than the wavelength, and a value for a range is a mean over photon energy."], "caution": "Some of these results are doubtful; see the notes after them.", "values": {"unscreened_plasma_energy_of_free_electrons_eV": null, "polarisation_of_plasmon_and_onset": "none, as they are those of the mean ε", "lowest_plasmon_eV": null, "interband_onset_eV": null, "reflectance_percent": {"450 nm": 34, "550 nm": 30, "633 nm": 29, "650 nm": 29}, "permittivity_at_633_nm": {"ε1": 10, "ε2": 3.3}, "interband_ε2": {"0.5 eV": 4.1, "0.75 eV": 3.5, "1 eV": 3.1, "1.25 eV": 2.9, "1.5 eV": 2.9, "2 eV": 3.3, "3 eV": 8.3, "5 eV": 12}, "colour_CIELAB": {"L*": 62, "a*": 0, "b*": -6, "C*": 6}, "sunlight_absorbed_by_an_opaque_piece_percent": 70, "daylight_through_a_10_nm_film_percent": 58, "width_of_hyperbolic_range_eV": 0.0, "absorption_of_a_small_sphere_in_water_um2_per_um3": {"400 to 700 nm": 4.7, "700 to 1350 nm": 2.4}, "mean_interband_ε2_from_800_to_2500_nm": 3.3}, "structure": {"cell": {"a": 4.897, "c": 4.31}, "sites": [["Ca", "2e", 0, 0.5, 0.5], ["Mg", "1a", 0, 0, 0], ["Sb", "1c", 0.5, 0.5, 0], ["N", "1b", 0, 0, 0.5]], "relaxed_in": "r²SCAN", "starting_structure": "a calculated one from the Alexandria database"}, "ground_state": {"method": "r²SCAN", "program": "dft", "energy_above_hull_meV_per_atom": 34, "magnetic_order": "none"}, "notes_on_the_results": {"notes": ["In this method it is a semimetal, whose few free carriers depend on how the Fermi level is smeared. Their plasma energy comes out about 0.3 eV (0.2 across c and 0.4 along c), which is too rough to count as a value, and the plasmon gets none either.", "Up to 8 eV, the mean ε₂ of the transitions between bands has local peaks of 16 at 3.6 eV and 12 at 5.0 eV. It is already over 1 at 0.3 eV, the lowest energy that is looked at, so no onset is given.", "At 633 nm, depending on the polarisation, it reflects 30% across c and 25% along c, a contrast of 6 points by the unrounded values.", "The absorption of a small sphere of it in water has no strong, clear peak between 0.5 and 5 eV, but rises to 41 μm² per μm³ by 5 eV. The sphere's plasmon needs ε₁ near −3.5 and a small ε₂.", "From 3.81 eV to 4.29 eV, ε₁ is negative for one polarisation and positive for another, and that is the widest of several such stretches. But to count as hyperbolic it has to be larger in size than ε₂ in both, and no such range is 0.05 eV wide. Within that stretch it comes nearest at 4.04 eV, where ε is −2.4 + 11i across c and 4.6 + 8.6i along c.", "The remaining notes are on the crystal's structure and ground state.", "The ground state's bands, in r²SCAN, touch or overlap only slightly, and that functional can close a real gap."]}, "run_times": {"this_property": ["r²SCAN single point with independent-particle optics (5 atoms, 288 k-points, 41 empty bands): 4.7 min on 4 vCPUs (AMD EPYC)."]}}